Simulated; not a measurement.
{"formula": "WF5", "space_group": "C2/c", "property": "electronic permittivity and Born charges", "method": {"name": "HSE06 perturbation theory, with the ions held, on the structure from r²SCAN+U+rVV10 (U = 3 eV on W), in its magnetic order", "program": "dft", "known_error": "In our tests of HSE06 on 15 magnetic insulators, beside four in which it gave no value or didn't finish, the electronic permittivity was typically 6% from the measured one, and no crystal's mean error was much over 10%, except in two compounds of Eu, whose values were 20 and 51% too high, but no tested crystal was made of layers or chains or had a moment on a 4d or 5d metal."}, "notes": ["The indices and the reflectance, at normal incidence, hold well below the gap and above the vibrations, and the polarisability is by Clausius and Mossotti's relation. A single permittivity is a mean over directions, and the single index and the reflectance follow from the mean electronic permittivity. The principal indices are listed lowest first, and the birefringence is their spread.", "Tensors have x along a and y in the plane of a and b, and a Born tensor is that of the atom at its site's listed position, with a row for each direction of the field. An element's sites are numbered in the structure's order.", "The structure's stability wasn't tested in HSE06.", "The values leave out spin–orbit coupling.", "The remaining notes are on the crystal's structure and ground state.", "The magnetic orders were compared without spin–orbit coupling, which is strong on W, and can change which is lowest.", "r²SCAN+U+rVV10 can choose the wrong magnetic order, or give one to a crystal that really has none.", "A U can give moments to a compound with one d electron that really has none, as it does the metal SrVO₃, and VO₂, whose ions really pair."], "caution": "The crystal's structure or ground state is in some doubt; see the notes after the results.", "structure": {"cell": {"a": 9.582, "b": 4.77, "c": 7.531, "beta": 113.71}, "sites": [["W", "4a", 0, 0, 0], ["F", "4e", 0, 0.1538, 0.25], ["F", "8f", 0.0956, 0.3183, 0.9558], ["F", "8f", 0.1934, 0.1394, 0.6391]], "relaxed_in": "r²SCAN+U+rVV10 (U = 3 eV on W)", "starting_structure": "a calculated one from the Materials Project"}, "values": {"electronic_permittivity": 2.46, "refractive_index": 1.57, "principal_refractive_indices": [1.528, 1.56, 1.612], "birefringence": 0.084, "reflectance_below_the_gap": 0.049, "electronic_polarisability_Å3_per_formula_unit": 6.15, "electronic_permittivity_tensor": [[2.47, 0, -0.06], [0, 2.33, 0], [-0.06, 0, 2.57]], "born_charges_e": [{"site": "W", "mean": 5.13, "tensor": [[5.29, 0.1, -0.04], [0.31, 4.71, -0.34], [0.02, -0.03, 5.39]]}, {"site": "F1", "mean": -1.24, "tensor": [[-0.83, 0, 0.9], [0, -0.48, 0], [0.81, 0, -2.42]]}, {"site": "F2", "mean": -0.97, "tensor": [[-0.9, -0.59, 0.12], [-0.59, -1.44, 0.16], [0.12, 0.18, -0.59]]}, {"site": "F3", "mean": -0.97, "tensor": [[-1.33, -0.39, -0.55], [-0.38, -0.68, -0.26], [-0.53, -0.28, -0.9]]}]}, "ground_state": {"method": "r²SCAN+U+rVV10", "program": "dft", "energy_above_hull_meV_per_atom": 56, "magnetic_order": "ferromagnetic", "kind_of_order_is_decided_in_this_method": false}, "notes_on_the_results": {"notes": ["The remaining notes are on the crystal's structure and ground state.", "The crystal's relaxation moved far from the starting structure.", "Another structure of this formula, one built by analogy with a form of MoF₅, in space group C2/m, lies 53 meV per atom below the crystal.", "The magnetic order is undecided, since the lowest states are too close to rank with confidence.", "The gap depends on the order: in r²SCAN+U+rVV10 and on the same k-points, another state, with opposed spins and no net moment, has a gap that is 0.06 eV wider.", "The gap in r²SCAN+U+rVV10 may be too narrow, but a U on Mo or W can also open a gap in a crystal that is really a metal."]}, "run_times": {"this_property": ["HSE06 single point (12 atoms, 30 k-points, spin-polarised): 63 s on 16 vCPUs (Intel Xeon).", "HSE06 DFPT permittivity and Born charges with their ground state (12 atoms, 30 k-points, further k-points of its own for the field's response, spin-polarised): 12 min on 16 vCPUs (Intel Xeon).", "Together these used 3.5 vCPU-hours."]}}